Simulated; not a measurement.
{"formula": "HgNpCl5", "space_group": "P-1", "property": "one free layer's structure and bands, and the energy to peel it off the crystal", "method": {"name": "r²SCAN+rVV10, with HSE06 for the gap that is marked so", "program": "dft", "known_error": "Layers with moments or a Hubbard U are all but untested against measurement, and in our tests of r²SCAN+rVV10 on others its exfoliation energies lay within the wide scatter of measurements for three crystals and 35% under the one measurement for a fourth, the gaps of 11 monolayers were on average a fifth narrower than tunnelling spectra give on a substrate (which itself narrows them), and the ionisation energies of three dichalcogenides were within 0.15 eV of the usual values on a substrate, so that with the narrow gaps their affinities came out 0.4 to 0.6 eV too large, while wide-gap BN's ionisation energy was 1.5 eV too small. Those tests were all without HSE06."}, "notes": ["Energies are for each Å² that the layer has in the crystal.", "Here k is in the reciprocal vectors of the layer's cell.", "The f electrons may fill other orbitals in each run in HSE06 or with spin–orbit coupling, which isn't checked, so those gaps are less sure.", "The layer's other figures leave out spin–orbit coupling.", "The free layer keeps the order of spins that it has within the crystal, and no other was tried.", "The layer was relaxed with about 14 Å of vacuum between its images, keeping its symmetry, and wasn't tested for distortions or unstable vibrations.", "The space group and the ground state are the bulk crystal's, as are the sizes of the errors in the later notes, though their warnings about the method hold for the layer too.", "The remaining notes are on the crystal's structure and ground state.", "A partly filled 5f shell has several states in r²SCAN, and a calculation can end in one that is up to 0.1 eV per atom above the lowest, with another gap and another ranking of the magnetic orders.", "The ground state's moments on neptunium are the spins alone, without the orbital moments that spin–orbit coupling brings. The real moments on neptunium, and their order, may be quite different, or they may vanish.", "r²SCAN puts the filled 5f levels of neptunium too high and the empty ones too low, so the real gap may be much wider than r²SCAN's, as it was by 1.5 to 2 eV in our tests of three dioxides.", "r²SCAN+rVV10 can choose the wrong magnetic order, or give one to a crystal that really has none."], "caution": "Some of these results are doubtful; see the notes after them.", "structure": {"free_layer": {"layer_group_in_its_standard_setting": "p-1", "cell": {"a": 8.745, "b": 10.024, "gamma": 123.21}, "columns": ["element", "x", "y", "height_Å", "moment_within_its_sphere_μB"], "atoms": [["Hg", 0.0163, 0.6323, -0.27, 0.0], ["Hg", 0.9837, 0.3677, 0.27, 0.0], ["Np", 0.5, 0.0, 0.0, 2.83], ["Np", 0.5, 0.5, 0.0, 2.85], ["Cl", 0.6815, 0.1563, -2.018, -0.04], ["Cl", 0.6974, 0.5328, -2.017, -0.03], ["Cl", 0.2042, 0.2991, -1.28, -0.03], ["Cl", 0.1887, 0.9131, -1.23, -0.02], ["Cl", 0.4748, 0.7393, -1.024, -0.02], ["Cl", 0.5252, 0.2606, 1.024, -0.02], ["Cl", 0.8113, 0.0869, 1.23, -0.02], ["Cl", 0.7958, 0.7009, 1.28, -0.03], ["Cl", 0.3026, 0.4672, 2.017, -0.03], ["Cl", 0.3185, 0.8437, 2.018, -0.04]], "relaxed_in": "r²SCAN+rVV10"}, "bulk_crystal": {"cell": {"a": 6.281, "b": 8.07, "c": 9.212, "alpha": 67.65, "beta": 79.26, "gamma": 76.22}, "sites": [["Hg", "2i", 0.4329, 0.3849, 0.1316], ["Np", "1a", 0, 0, 0], ["Np", "1g", 0, 0.5, 0.5], ["Cl", "2i", 0.0488, 0.2627, 0.0733], ["Cl", "2i", 0.1886, 0.7563, 0.261], ["Cl", "2i", 0.2649, 0.5007, 0.6727], ["Cl", "2i", 0.2857, 0.2405, 0.4161], ["Cl", "2i", 0.3796, 0.9887, 0.8362]], "relaxed_in": "r²SCAN+rVV10", "starting_structure": "a calculated one from the Alexandria database"}}, "values": {"exfoliation_energy_meV_per_Å2": null, "layer_band_gap_eV": null, "layer_spacing_in_the_crystal_Å": 5.27, "shortest_contact_between_layers_Å": 3.02}, "ground_state": {"method": "r²SCAN+rVV10", "program": "dft", "energy_above_hull_meV_per_atom": 72, "magnetic_order": "ferromagnetic", "kind_of_order_is_decided_in_this_method": false}, "notes_on_the_results": {"notes": ["The f electrons of the free layer may have filled other orbitals than in the crystal, since its energy falls unusually far as it relaxes. The state of the free layer is in doubt, since its cell was still changing at our limit on its steps. So the relaxed layer's figures are unreliable, and none is given as a value. Its structure is given as its runs left it.", "The layer changes its shape when it's freed, with atoms moving by up to 1.5 Å.", "Where the edges lie is less sure than the gap, since other valleys may come close.", "In HSE06, by the DFT code, at the same positions and without spin–orbit coupling, the layer's gap is 2.75 eV. The crystal's gap in HSE06 is 2.69 eV.", "In the DFT code's r²SCAN+rVV10, the layer's gap is 1.32 eV with spin–orbit coupling and 1.48 eV without. The run with the coupling was started with the spins along the layer's normal.", "The shortest contact between the crystal's layers is Hg–Cl, which may be partly a chemical bond, unlike those in the van der Waals crystals of our tests.", "The remaining notes are on the crystal's structure and ground state.", "The crystal's relaxation moved far from the starting structure.", "The magnetic order is undecided, since the lowest states are too close to rank with confidence."]}, "run_times": {"this_property": ["r²SCAN+rVV10 single point, 18 runs (14 atoms, spin-polarised): from 58 s (54 k-points) to 4.2 min (9 k-points, cell with vacuum) on 16 vCPUs (Intel Xeon), summing to 35 min.", "r²SCAN+rVV10 relaxation in a fixed cell, 12 runs (14 atoms, 9 k-points, spin-polarised, cell with vacuum): from 6.3 min (5 steps) to 18 min (10 steps) on 16 vCPUs (Intel Xeon), summing to 2.5 h.", "r²SCAN+rVV10 single point with band energies, 5 runs (14 atoms, spin-polarised, cell with vacuum): from 3.0 min (6 k-points, bands at 14 k-points) to 7.1 min (9 k-points, bands at 54 k-points) on 16 vCPUs (Intel Xeon), summing to 26 min.", "HSE06 single point with band energies, 2 runs (14 atoms, 4 k-points, bands at 2 k-points, spin-polarised, cell with vacuum): 13 to 16 min each on 32 vCPUs (Intel Xeon).", "HSE06 single point with band energies, 2 runs (14 atoms, 24 k-points, bands at 2 k-points, spin-polarised): 8.3 to 23 min each on 16 vCPUs (Intel Xeon).", "PBEsol+U single point, 4 runs (14 atoms, spin-polarised): from 12 s (8 k-points) to 6.3 min (4 k-points, cell with vacuum) on 4 vCPUs, summing to 10 min.", "PBEsol+U search for the lowest filling of the orbitals, 2 runs (14 atoms, spin-polarised, light settings): 5.1 min (8 k-points) and 9.2 min (4 k-points, cell with vacuum) on 4 vCPUs (Intel Xeon).", "r²SCAN+rVV10+SOC single point with band energies, 2 runs (14 atoms, 6 k-points, cell with vacuum): 5.9 min (bands at 14 k-points) and 13 min (with a search for the band edges over many further k-points) on 16 vCPUs (Intel Xeon).", "Together these used 86 vCPU-hours."]}}